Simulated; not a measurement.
{"formula": "Li4Cu3Mn(PO4)4", "space_group": "Pm", "property": "relaxed structure and formation energy", "method": {"name": "r²SCAN+U (U = 3 eV on Cu and 1.7 eV on Mn)", "program": "dft", "known_error": "On oxides, oxysalts and halides of mono- and divalent Cu in our tests, each left out of the fit of its elements' energies, it missed measured formation enthalpies by 0.02 eV per atom on average. Its competing phases and elements may have used any of our builds. Put on one zero, their energies agreed within 0.13 meV per atom in nine of ten, but about one magnetic run in fifty ended in another state."}, "notes": ["A learned potential took the relaxation's first steps, and DFT finished it. No distortion of lower symmetry was looked for, except any that an order of spins or orbitals brings, so the crystal may be unstable against one.", "The hull is built from a list of measured and predicted phases of these elements, in the same method. Most of those were relaxed by a learned potential and then loosely by DFT, which in a few left the potential's cell as it was.", "The energies of the metals with a U, and of O₂, F₂ and Cl₂, each have a shift that is fitted to measured formation enthalpies.", "A label such as Li1 counts that element's sites, in the structure's order.", "The formation energy is relative to bcc Li, Cu's fitted energy, Mn's fitted energy, black P (measured enthalpies usually start from red P or else from white P, which lies higher) and O₂'s fitted energy.", "In our tests on ten oxides and oxychlorides of divalent Cu, the gap in r²SCAN with a U missed measured ones by 0.4 eV on average, and was from 1.0 too narrow to 0.4 too wide.", "r²SCAN+U can choose the wrong magnetic order, or give one to a crystal that really has none.", "Where Cu is beyond divalent, the gap and the moments can be false: r²SCAN with a U gave both to LaCuO₃, whose films are paramagnetic metals (Wang et al., arXiv:2504.07369, 2025)."], "caution": "Some of these results are doubtful; see the notes after them.", "values": {"formation_energy_eV_per_atom": -2.205, "energy_above_hull_meV_per_atom": 12, "band_gap_eV": 0.78, "gap_is_direct": false, "least_direct_gap_eV": 0.89, "density_g_per_cm3": 3.8, "volume_Å3_per_atom": 10.19, "magnetic_order": "ferrimagnetic", "kind_of_order_is_decided_in_this_method": false, "net_moment_μB_per_formula_unit": 2.0, "dimensions_of_bonding": 3, "is_polar": true, "nearest_neighbours_Å": {"P–O": 1.52, "Cu–O": 1.93, "Li–O": 2.06, "Mn–O": 2.1}, "neighbours": {"Li1 and Li2": "6 O at 2.06 to 2.30 Å [LiO₆ octahedron, uneven bonds, angles 70 to 112°]", "Cu1, Cu2 and Cu3": "6 O (4 at 1.93 to 2.06 and 2 at 2.32 to 2.37 Å)", "Mn": "6 O at 2.10 to 2.25 Å [MnO₆ octahedron, angles 66 to 119°]", "P1, P2, P3 and P4": "4 O at 1.52 to 1.56 Å", "O1, O2, O3, O4, O5 and O7": "1 P at 1.54 to 1.56 Å, 1 Cu at 1.93 to 2.03 Å and 2 Li at 2.13 to 2.30 Å", "O6 and O8": "1 P at 1.52 to 1.54 Å, 2 Li at 2.11 to 2.15 Å and 1 Mn at 2.10 to 2.21 Å", "O9": "1 P at 1.54 Å, 1 Li at 2.08 Å, 1 Mn at 2.11 Å and 1 Cu at 2.37 Å", "O10 and O12": "1 P at 1.54 Å, 2 Cu (1 at 2.02 to 2.04 and 1 at 2.32 to 2.34 Å) and 1 Li at 2.06 to 2.11 Å", "O11": "1 P at 1.55 Å, 1 Cu at 2.06 Å, 1 Li at 2.18 Å and 1 Mn at 2.25 Å"}, "shortest_distances_of_other_pairs_Å": {"Li–Li": 3.01, "Li–Cu": 3.15, "Li–Mn": 3.26, "Cu–Mn": 3.84, "Cu–Cu": 3.92}, "lowest_mixture_of_other_formulas": [{"formula": "Cu3(PO4)2", "space_group": "P-1", "share_of_atoms": 0.387, "formation_energy_eV_per_atom": -1.772, "structure_is_from": "the Materials Project"}, {"formula": "Li3PO4", "space_group": "Pmn2_1", "share_of_atoms": 0.381, "formation_energy_eV_per_atom": -2.662, "structure_is_from": "the Materials Project"}, {"formula": "CuMn2(PO4)2", "space_group": "P-1", "share_of_atoms": 0.232, "formation_energy_eV_per_atom": -2.229, "structure_is_from": "OQMD"}], "energy_above_that_mixture_meV_per_atom": 12}, "structure": {"cell": {"a": 4.706, "b": 6.105, "c": 9.929, "beta": 91.06}, "sites": [["Li", "2c", 0, 0.2527, 0], ["Li", "2c", 0.4902, 0.2538, 0.5149], ["Cu", "1a", 0.5515, 0, 0.2229], ["Cu", "1a", 0.9407, 0, 0.7242], ["Cu", "1b", 0.4428, 0.5, 0.7948], ["Mn", "1b", 0.0291, 0.5, 0.2904], ["P", "1a", 0.081, 0, 0.4149], ["P", "1a", 0.4209, 0, 0.9132], ["P", "1b", 0.5774, 0.5, 0.0965], ["P", "1b", 0.9063, 0.5, 0.6112], ["O", "1a", 0.1794, 0, 0.565], ["O", "1a", 0.3174, 0, 0.0612], ["O", "1a", 0.7474, 0, 0.905], ["O", "1a", 0.7547, 0, 0.4008], ["O", "1b", 0.2339, 0.5, 0.6173], ["O", "1b", 0.2542, 0.5, 0.0974], ["O", "1b", 0.6954, 0.5, 0.9516], ["O", "1b", 0.7854, 0.5, 0.4658], ["O", "2c", 0.2201, 0.2025, 0.3504], ["O", "2c", 0.2817, 0.2021, 0.8461], ["O", "2c", 0.7155, 0.2997, 0.1687], ["O", "2c", 0.776, 0.2968, 0.6793]], "relaxed_in": "r²SCAN+U (U = 3 eV on Cu and 1.7 eV on Mn)", "before_relaxation": {"source": "a calculated one from the Materials Project", "space_group": "Pm", "cell": {"a": 4.768, "b": 6.159, "c": 10.077, "beta": 90.92}, "sites": [["Li", "2c", 0, 0.2499, 0], ["Li", "2c", 0.4966, 0.2514, 0.5112], ["Cu", "1a", 0.5558, 0, 0.2193], ["Cu", "1a", 0.9444, 0, 0.7204], ["Cu", "1b", 0.4447, 0.5, 0.7929], ["Mn", "1b", 0.0275, 0.5, 0.2884], ["P", "1a", 0.0807, 0, 0.4122], ["P", "1a", 0.4224, 0, 0.9111], ["P", "1b", 0.576, 0.5, 0.0967], ["P", "1b", 0.9127, 0.5, 0.6082], ["O", "1a", 0.1837, 0, 0.5609], ["O", "1a", 0.3177, 0, 0.0581], ["O", "1a", 0.7471, 0, 0.9041], ["O", "1a", 0.7559, 0, 0.4], ["O", "1b", 0.2378, 0.5, 0.6132], ["O", "1b", 0.2558, 0.5, 0.1004], ["O", "1b", 0.6917, 0.5, 0.9521], ["O", "1b", 0.793, 0.5, 0.4631], ["O", "2c", 0.2175, 0.2034, 0.3477], ["O", "2c", 0.2826, 0.2017, 0.8437], ["O", "2c", 0.7176, 0.3009, 0.1687], ["O", "2c", 0.7798, 0.2971, 0.6759]]}}, "notes_on_the_results": {"notes": ["Through its 6 O, Li1 shares edges with 2 Li, 1 Cu, 1 Mn and 2 P, and corners with 4 Cu and 2 P. Through its 6 O, Li2 shares edges with 2 Li, 2 Cu and 2 P, and corners with 2 Cu, 2 Mn and 2 P. Through its 6 O, Cu1 shares edges with 2 Li and 1 P, and corners with 4 Li, 4 Mn and 4 P. Through their 6 O, Cu2 and Cu3 each share edges with 2 Li and 1 P, and corners with 4 Li, 4 Cu (Cu–O–Cu 127 to 129°) and 4 P. Through its 6 O, Mn shares edges with 2 Li and 1 P, and corners with 4 Li, 4 Cu and 4 P. Through its 4 O, each P shares edges with 2 Li, 0 to 1 Cu and 0 to 1 Mn, and corners with 2 Li, 2 to 4 Cu and 0 to 2 Mn.", "No other structure of this formula was found to lie lower.", "The magnetic order is undecided, since the lowest states are too close to rank with confidence.", "In rougher runs, whose k-points may differ, another magnetic order lies only 1.9 meV per Cu or Mn atom above the one that is given, and has a gap in r²SCAN+U that is about 0.3 eV wider.", "Occupations of the d shells' natural orbitals, out of 1 for each spin, with U = 3 eV on Cu and 1.7 eV on Mn: Cu1, majority 1.00 × 3, 0.99 × 2 and minority 1.00 × 2, 0.99 × 2, 0.26; Cu2, majority 1.00 × 2, 0.99 × 3 and minority 1.00 × 2, 0.99 × 2, 0.27; Cu3, majority 1.00 × 3, 0.99 × 2 and minority 1.00 × 2, 0.99 × 2, 0.26; Mn, majority 1.00 × 2, 0.99 × 2, 0.98 and minority 0.09, 0.08, 0.03 × 2, 0.02.", "The electrons with a U may settle in several states, and this is the lowest that a search found in this cell.", "The band gap is indirect, from the zone-boundary point k = (0.5, 0.5, −0.5) to the zone-boundary point k = (0.5, 0, 0). Both edges of the gap belong to the majority spin. The least direct gap within one spin lies at Γ. Here k is in the reciprocal axes of the conventional cell."]}, "run_times": {"relaxation_and_ground_state": ["The learned potential PET-OMat, first guess at the structure, which DFT may not use (28 atoms): 16 s on 4 vCPUs (Intel Xeon).", "r²SCAN+U single point, 25 runs (spin-polarised): from 14 s (28 atoms, 48 k-points, light settings) to 70 s (28 atoms, 140 k-points) on 16 vCPUs (Intel Xeon), summing to 13 min.", "r²SCAN+U single point, 2 runs (28 atoms, 16 k-points, spin-polarised, light settings): 26 to 30 s each on 4 vCPUs (Intel Xeon).", "r²SCAN+U search for the lowest filling of the orbitals, 2 runs (28 atoms, 12 k-points, spin-polarised, light settings): 44 s to 1.9 min each on 4 vCPUs (Intel Xeon).", "r²SCAN+U relaxation, 3 runs (spin-polarised): from 28 s (28 atoms, 72 k-points, 5 steps) to 98 s (56 atoms, 40 k-points, 5 steps) on 16 vCPUs (Intel Xeon), summing to 2.8 min.", "r²SCAN+U single point with band energies, 2 runs (28 atoms, 140 k-points, spin-polarised): 54 s (bands at 15 k-points) and 87 s (bands at 121 k-points) on 16 vCPUs (Intel Xeon).", "Together these used 5.0 vCPU-hours."]}}